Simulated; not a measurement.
{"formula": "Zr10RhSb5", "space_group": "I422", "property": "optical response and colour of a metal", "method": {"name": "r²SCAN", "program": "dft", "known_error": "In our tests on 21 metals, its reflectance near 633 nm missed the measured one by 4 percentage points in the median, but by 19 to 28 in copper, TiN and AuAl₂, and in an earlier test by 38 in VN."}, "notes": ["The spectrum is that of independent particles, without local fields or spin–orbit coupling. The free electrons' damping isn't calculated, but taken as 0.1 eV. The transitions between bands are smeared by 0.1 eV, and their lifetimes, which would smooth peaks and dips, are left out.", "A reflectance is a flat surface's at normal incidence, and the colour is that of its mirror reflection in daylight. They and ε are means over polarisations. The film is free-standing and has that mean ε, and the sunlight is AM1.5G. The sphere is far smaller than the wavelength, and a value for a range is a mean over photon energy.", "The lowest plasmon is taken as the first energy at which ε₁ rises through zero with an ε₂ under 2, or under 5 if that zero is sharp. The strongest peak of energy loss can lie far higher. Over 8 eV ε₁ often grazes zero, so the plasmon can be many eV wide, and another zero could have counted. Its energy hasn't been tested against measurement."], "values": {"unscreened_plasma_energy_of_free_electrons_eV": 2.13, "least_unscreened_plasma_energy_over_polarisations_eV": 1.4, "polarisation_of_plasmon_and_onset": "along c", "lowest_plasmon_eV": 17.2, "interband_onset_eV": null, "reflectance_percent": {"450 nm": 41, "550 nm": 44, "633 nm": 52, "650 nm": 54}, "permittivity_at_633_nm": {"ε1": -2.5, "ε2": 14}, "interband_ε2": {"0.5 eV": 71, "0.75 eV": 61, "1 eV": 42, "1.25 eV": 32, "1.5 eV": 25, "2 eV": 14, "3 eV": 11, "5 eV": 10}, "plasmonic_quality_−ε1/ε2_at_633_nm": 0.18, "colour_CIELAB": {"L*": 73, "a*": 4, "b*": 5, "C*": 7}, "sunlight_absorbed_by_an_opaque_piece_percent": 44, "daylight_through_a_10_nm_film_percent": 35, "width_of_hyperbolic_range_eV": 0.0, "absorption_of_a_small_sphere_in_water_um2_per_um3": {"400 to 700 nm": 17, "700 to 1350 nm": 5.3}, "mean_interband_ε2_from_800_to_2500_nm": 45}, "structure": {"cell": {"a": 11.167, "c": 5.575}, "sites": [["Zr", "4c", 0, 0.5, 0], ["Zr", "16k", 0.077, 0.2166, 0.7545], ["Rh", "2a", 0, 0, 0], ["Sb", "2b", 0, 0, 0.5], ["Sb", "8j", 0.3369, 0.8369, 0.25]], "relaxed_in": "r²SCAN", "starting_structure": "a calculated one, made by putting other elements into a structure from the Materials Project or the Crystallography Open Database and relaxing it with the learned potential PET-OMat"}, "ground_state": {"method": "r²SCAN", "program": "dft", "energy_above_hull_meV_per_atom": 11, "magnetic_order": "none"}, "notes_on_the_results": {"notes": ["The free electrons' plasma energy is 2.13 eV (1.4 across c and 3.1 along c). The plasmon is given for light polarised along c, where the crystal conducts best. That polarisation's ε₁ first rises through zero at 2.44 eV, but with an ε₂ of 12 that is too damped to count as a plasmon. The lowest zero that is sharp, or has little loss, is the plasmon at 17.20 eV.", "For light polarised along c, the ε₂ of the transitions between bands is already over 1 at 0.3 eV, the lowest energy that is looked at, so no onset is given. A clear window, in which it stays under 1 just above the plasmon, is looked for only where the plasmon lies under 5 eV.", "At 633 nm, depending on the polarisation, it reflects 50% across c and 56% along c, a contrast of 6 points.", "The absorption of a small sphere of it in water has no strong, clear peak between 0.5 and 5 eV, but rises to 46 μm² per μm³ by 5 eV. The sphere's plasmon needs ε₁ near −3.5 and a small ε₂.", "From 4.58 eV to 5.49 eV, ε₁ is negative for one polarisation and positive for another, and that is the widest of several such stretches. But to count as hyperbolic it has to be larger in size than ε₂ in both, and no such range is 0.05 eV wide. Within that stretch it comes nearest at 5.20 eV, where ε is 1.2 + 10i across c and −1.8 + 9.3i along c."]}, "run_times": {"this_property": ["r²SCAN single point with independent-particle optics (16 atoms, 160 k-points, 80-point k-mesh for the optics, 261 bands, k·p interpolation between the k-points): 4.2 min on 4 vCPUs (Intel Xeon)."]}}